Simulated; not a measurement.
{"material": "amorphous Al₄₉Ca₂₁Ge₁₆Si₁₄ oxide", "family": "silicate glasses and oxynitrides", "design": {"base": "Al", "second": "Ca", "second_percent": 21, "third": "Si", "third_percent": 14, "fourth": "Ge", "fourth_percent": 16, "nitrogen": 0}, "nominal_atomic_percent": {"Al": 19.25, "Ca": 8.25, "Ge": 6.29, "O": 60.71, "Si": 5.5}, "method": "One cell of this glass, which learned potentials quenched from the melt and DFT then relaxed. One cell's values scatter about the glass's. Springs kept the hot anions from pairing. So fast a quench leaves more disorder than a real glass has, and the composition may really crystallise or unmix. VASP then calculated the cells in r²SCAN+rVV10 at one k-point, without spin. A cell counts as relaxed if no force is over 0.15 eV/Å. A learned potential proposes how the ions follow a strain or a field, and directions in which it slides are pinned. That can leave one cell's modulus a fifth too high. The moduli are Voigt's averages, an upper bound. Neighbours are counted within 1.32 times the cation's usual distance to its three nearest anions, and their means are over the cations. The mean bond length averages each kind of bond's median. The formation energy is from the elements' crystals and molecules, whose runs had their own cutoff and k-meshes, with no correction. The electrons' responses are plain r²SCAN's. The spectrum is of independent electrons on a finer mesh, with the empty bands raised by HSE06's shift. Tauc's line is fitted where α is 30,000 to 200,000 per cm, and no gap is given where it ends well below the cells' lowest transitions. The index is at 633 nm, from ε∞ in a finite field, with that spectrum's dispersion.", "check_against_measurements": {"summary": "Against measurements on dense films and bulk glasses of oxides and oxynitrides, this method's mean error, and its root-mean-square error in a change, were: density 1% low and 5% (45 cases); Young's modulus 18% low and 21% (29 cases); index 1% high and 3% (34 cases); dielectric constant κ 3% low and 37% (76 cases); Tauc gap 13% low and 23% (31 cases, and 1 with no value). Over amorphous materials of all sorts, they were 1% high and 2% for 50 bond lengths, and 1% high and 13% for 53 coordination numbers. No formation energy or thermal conductivity was compared.", "properties": {"density": {"bar": "met", "least_change_taken_as_resolved": "12%"}, "Young's modulus": {"bar": "missed, with an error in a change of 21% (23% among films), against a bar of 11% and 64% for predicting no change", "least_change_taken_as_resolved": "26%"}, "refractive index": {"bar": "missed, with an error in a change of 4.1% among films, against a bar of 3.5% and 19% for predicting no change", "least_change_taken_as_resolved": "7%"}, "dielectric constant κ": {"bar": "missed, with an error in a change of 37% (45% among films), against a bar of 15% and 90% for predicting no change", "least_change_taken_as_resolved": "45%"}, "Tauc gap": {"bar": "missed, with an error in a change of 23%, against a bar of 9% and 39% for predicting no change", "least_change_taken_as_resolved": "26%"}, "mean bond length": {"bar": "missed, with an error in a change of 2.7% among films, against a bar of 2% and 22% for predicting no change", "least_change_taken_as_resolved": "4%"}, "mean coordination number": {"bar": "missed, with an error in a change of 13% (15% among films), against a bar of 10% and 69% for predicting no change", "least_change_taken_as_resolved": "17%"}}}, "atoms_in_the_cell": {"Al": 20, "Ca": 8, "Ge": 7, "O": 62, "Si": 5}, "density_g_per_cm3": 3.405, "youngs_modulus_gpa": 122.954, "mean_coordination": 4.85, "mean_bond_length_angstrom": 1.937, "formation_energy_ev_per_atom": -2.954, "bulk_modulus_gpa": 101.39, "shear_modulus_gpa": 47.367, "failures": [], "structure_from_the_learned_potential": {"cubic_cell_side_angstrom": 10.696, "positions_angstrom": {"Al": [[8.162, 0.294, 1.948], [9.569, 7.93, 2.961], [3.062, 10.29, 6.083], [6.904, 5.016, 9.781], [0.732, 2.789, 7.731], [0.531, 6.131, 0.969], [3.349, 6.691, 1.539], [0.074, 7.916, 9.053], [7.124, 1.327, 8.73], [7.969, 0.199, 4.622], [6.052, 2.518, 0.684], [1.942, 3.781, 4.76], [1.33, 10.229, 8.226], [5.865, 9.5, 6.914], [2.766, 9.544, 2.572], [0.068, 9.37, 0.789], [10.548, 9.167, 5.998], [8.275, 9.051, 8.363], [8.134, 3.694, 7.02], [7.455, 2.6, 3.618]], "Ca": [[0.357, 0.647, 3.884], [3.746, 7.85, 8.546], [8.708, 6.629, 6.678], [9.268, 3.096, 1.008], [4.542, 0.95, 3.642], [3.171, 3.815, 10.06], [6.901, 5.684, 2.324], [3.744, 7.421, 4.796]], "Ge": [[4.314, 0.731, 9.061], [7.014, 8.444, 4.113], [4.477, 3.939, 2.795], [5.391, 5.061, 7.095], [9.805, 0.745, 9.734], [10.166, 4.788, 9.038], [1.939, 0.89, 0.827]], "O": [[0.377, 3.136, 4.198], [7.045, 2.575, 7.6], [10.521, 6.323, 8.319], [3.267, 3.216, 3.797], [9.741, 8.592, 7.466], [5.764, 0.248, 7.914], [4.458, 2.995, 1.309], [7.054, 5.117, 6.485], [0.407, 7.75, 5.072], [6.891, 8.298, 7.681], [3.793, 1.222, 5.788], [4.264, 7.632, 0.372], [10.125, 4.997, 0.17], [0.346, 1.556, 0.437], [4.246, 9.021, 6.502], [6.992, 3.968, 0.48], [4.449, 9.79, 9.866], [2.043, 3.032, 6.438], [8.332, 4.876, 8.741], [7.024, 1.647, 1.828], [2.29, 0.889, 2.552], [6.827, 6.494, 0.02], [6.107, 3.782, 3.402], [3.051, 1.457, 10.337], [8.693, 8.126, 9.786], [0.052, 6.48, 2.772], [6.65, 1.336, 4.519], [0.282, 7.679, 0.193], [6.587, 9.042, 0.538], [5.773, 7.406, 3.672], [10.524, 9.316, 2.584], [6.811, 9.625, 5.418], [1.911, 5.539, 4.614], [4.367, 6.412, 6.808], [8.387, 0.041, 8.629], [1.825, 9.801, 0.926], [8.729, 4.014, 3.004], [5.381, 4.878, 8.881], [8.945, 1.282, 3.267], [7.624, 9.776, 3.1], [3.031, 9.853, 4.316], [9.195, 10.461, 0.643], [3.917, 2.422, 8.275], [0.121, 9.891, 9.634], [2.674, 7.779, 2.701], [8.521, 7.567, 4.383], [8.424, 7.496, 1.696], [8.523, 3.16, 5.274], [8.661, 2.09, 9.843], [1.254, 10.162, 6.348], [2.187, 5.602, 0.787], [9.948, 3.703, 7.392], [5.8, 1.514, 9.985], [4.447, 5.609, 2.394], [1.632, 8.434, 8.392], [1.079, 3.864, 9.079], [0.359, 1.17, 8.299], [2.986, 0.065, 7.994], [4.436, 9.897, 1.89], [10.023, 5.366, 4.997], [9.494, 10.316, 5.252], [4.572, 3.782, 6.155]], "Si": [[4.931, 9.114, 0.556], [9.629, 3.896, 4.361], [3.705, 2.545, 6.693], [7.663, 7.825, 0.298], [0.53, 6.325, 4.368]]}}, "structure_relaxed_by_dft": {"cubic_cell_side_angstrom": 10.684, "positions_angstrom": {"Al": [[8.152, 0.294, 1.947], [9.562, 7.923, 2.964], [3.059, 10.282, 6.085], [6.893, 5.009, 9.765], [0.735, 2.789, 7.716], [0.524, 6.12, 0.972], [3.343, 6.678, 1.541], [0.078, 7.912, 9.045], [7.112, 1.332, 8.719], [7.956, 0.201, 4.624], [6.045, 2.509, 0.683], [1.942, 3.772, 4.758], [1.331, 10.217, 8.217], [5.855, 9.49, 6.912], [2.753, 9.532, 2.573], [0.072, 9.357, 0.786], [10.535, 9.157, 5.987], [8.268, 9.047, 8.349], [8.121, 3.692, 7.015], [7.446, 2.601, 3.623]], "Ca": [[0.347, 0.656, 3.886], [3.75, 7.821, 8.532], [8.696, 6.621, 6.685], [9.254, 3.093, 1.009], [4.546, 0.934, 3.637], [3.162, 3.804, 10.056], [6.9, 5.671, 2.314], [3.734, 7.428, 4.797]], "Ge": [[4.311, 0.731, 9.05], [7.0, 8.432, 4.108], [4.471, 3.933, 2.797], [5.386, 5.053, 7.075], [9.794, 0.752, 9.721], [10.154, 4.779, 9.024], [1.937, 0.891, 0.836]], "O": [[0.376, 3.137, 4.189], [7.012, 2.596, 7.607], [10.511, 6.321, 8.309], [3.254, 3.2, 3.786], [9.735, 8.589, 7.458], [5.761, 0.252, 7.9], [4.455, 2.982, 1.311], [7.052, 5.116, 6.462], [0.406, 7.75, 5.056], [6.883, 8.284, 7.674], [3.794, 1.216, 5.775], [4.26, 7.614, 0.372], [10.107, 4.986, 0.172], [0.346, 1.568, 0.436], [4.239, 9.011, 6.509], [6.98, 3.961, 0.476], [4.442, 9.77, 9.844], [2.043, 3.021, 6.426], [8.316, 4.884, 8.719], [7.017, 1.644, 1.828], [2.279, 0.868, 2.566], [6.833, 6.486, 0.012], [6.104, 3.783, 3.403], [3.059, 1.45, 10.334], [8.694, 8.133, 9.772], [0.049, 6.466, 2.77], [6.635, 1.335, 4.521], [0.281, 7.664, 0.194], [6.579, 9.036, 0.532], [5.761, 7.388, 3.665], [10.521, 9.308, 2.582], [6.797, 9.614, 5.415], [1.917, 5.531, 4.615], [4.362, 6.404, 6.784], [8.376, 0.049, 8.611], [1.827, 9.786, 0.919], [8.713, 4.014, 3.003], [5.368, 4.886, 8.866], [8.928, 1.283, 3.271], [7.618, 9.769, 3.103], [3.047, 9.825, 4.319], [9.19, 10.456, 0.645], [3.921, 2.428, 8.264], [0.128, 9.88, 9.625], [2.66, 7.766, 2.697], [8.516, 7.561, 4.382], [8.419, 7.5, 1.697], [8.512, 3.15, 5.273], [8.641, 2.097, 9.828], [1.253, 10.151, 6.334], [2.18, 5.584, 0.794], [9.933, 3.694, 7.38], [5.796, 1.502, 9.979], [4.454, 5.602, 2.381], [1.639, 8.426, 8.383], [1.09, 3.867, 9.06], [0.359, 1.171, 8.287], [2.979, 0.079, 7.978], [4.427, 9.88, 1.886], [10.013, 5.363, 5.003], [9.479, 10.309, 5.254], [4.566, 3.78, 6.129]], "Si": [[4.923, 9.099, 0.55], [9.615, 3.896, 4.362], [3.706, 2.54, 6.679], [7.661, 7.822, 0.295], [0.536, 6.316, 4.364]]}}, "run_times": ["melt and quench on the learned potential PET-MAD-S 1.6 (with VASP's single points, to correct its pressure), 6 runs (97 to 104 atoms): 7,165 to 9,199 s each on 4 vCPUs (AMD EPYC, Intel Xeon).", "r²SCAN+rVV10 relaxation in VASP, 6 runs (97 to 104 atoms): 341 to 2,656 s each on 16 vCPUs (AMD EPYC, Intel Xeon).", "r²SCAN response to a field in VASP, 4 runs (97 to 104 atoms): 755 to 2,628 s each on 16 vCPUs (AMD EPYC, Intel Xeon).", "r²SCAN+rVV10 force constants in VASP, 4 runs (97 to 104 atoms): 928 to 1,425 s each on 16 vCPUs (AMD EPYC, Intel Xeon).", "r²SCAN+rVV10 elastic constants in VASP, 6 runs (97 to 104 atoms): 1,405 to 2,613 s each on 16 vCPUs (AMD EPYC).", "HSE06 levels in VASP, 4 runs (97 to 104 atoms): 140 to 389 s each on 16 vCPUs (AMD EPYC, Intel Xeon).", "r²SCAN optical spectrum in VASP, 4 runs (97 to 104 atoms): 397 to 1,049 s each on 16 vCPUs (AMD EPYC, Intel Xeon)."]}